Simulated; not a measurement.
{"formula": "V2W6Al", "space_group": "C2/m", "property": "plasma frequency and Fermi velocity", "method": {"name": "r²SCAN", "program": "The DFT code and BoltzTraP2 26.3.1", "known_error": "In our tests on 28 metals, its plasma frequencies missed the measured ones by 13% in the median and were mostly too high, most of all in the magnets Fe and FeSn, at 1.7 and 2.6 times the measured."}, "notes": ["BoltzTraP2 interpolated the bands from 3094 irreducible k-points. The sums over the Fermi surface are at 300 K, without spin–orbit coupling. The plasma frequency is Drude's, unscreened. All electrons are taken to have one mean free path λ, which isn't calculated. Correlations that make electrons heavier are left out."], "values": {"plasma_frequency_eV": 3.22, "rms_fermi_velocity_1e5_m_per_s": 3.02, "resistivity_times_mean_free_path_1e-16_ohm_m2": 15.4, "lowest_plasma_frequency_eV": 2.87, "highest_plasma_frequency_eV": 3.39, "resistivity_times_mean_free_path_along_best_axis_1e-16_ohm_m2": 13.3, "resistivity_times_mean_free_path_along_worst_axis_1e-16_ohm_m2": 19.8}, "structure": {"cell": {"a": 12.951, "b": 4.414, "c": 5.142, "beta": 111.2}, "sites": [["V", "4i", 0.1104, 0, 0.5721], ["W", "4i", 0.2221, 0, 0.1129], ["W", "4i", 0.3348, 0, 0.6681], ["W", "4i", 0.4439, 0, 0.2274], ["Al", "2a", 0, 0, 0]], "relaxed_in": "r²SCAN", "starting_structure": "a calculated one from the Alexandria database"}, "ground_state": {"method": "r²SCAN", "program": "dft", "energy_above_hull_meV_per_atom": 89, "magnetic_order": "none"}, "notes_on_the_results": {"notes": ["The plasma frequency is 3.39 eV at 9° from the normal to the ab plane, 3.36 along b and 2.87 at 9° from a, with a root mean square of 3.22. On their own k-mesh, these sums have 0.66 states per eV and atom at the Fermi level.", "The resistivity times λ is 13.3 × 10⁻¹⁶ Ω m² along b, 14.5 at 10° from the normal to the ab plane and 19.8 at 10° from a, with a harmonic mean of 15.4."]}, "run_times": {"this_property": ["r²SCAN single point with band energies, 8 runs (9 atoms, 320 k-points): from 7 s (bands at 164 k-points) to 27 s (bands at 1,547 k-points) on 16 vCPUs, summing to 2.0 min.", "BoltzTraP2, band interpolation and Boltzmann transport, 4 runs (9 atoms, 5 bands): from 3 s (164 irreducible k-points) to 46 s (3,094 irreducible k-points) on 4 vCPUs (AMD EPYC), summing to 60 s.", "Together these used 36 vCPU-minutes."]}}